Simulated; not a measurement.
{"formula": "Ni2Zn2Ge", "space_group": "P-3m1", "property": "band gap", "method": {"name": "HSE06, without phonons or spin–orbit coupling", "program": "dft", "known_error": "In our tests HSE06 closed several narrow gaps, of up to 0.3 eV, and an optical one of 0.75 eV. A zero can also be false where the real crystal has a lower symmetry."}, "values": {"band_gap_eV": 0.0}, "structure": {"cell": {"a": 3.94, "c": 5.001}, "sites": [["Ni", "2d", "1/3", "2/3", 0.1291], ["Zn", "2d", "1/3", "2/3", 0.6253], ["Ge", "1a", 0, 0, 0]], "relaxed_in": "r²SCAN", "starting_structure": "a calculated one from the Alexandria database"}, "ground_state": {"method": "r²SCAN", "program": "dft", "energy_above_hull_meV_per_atom": 17, "band_gap_eV": 0.0, "magnetic_order": "none"}, "run_times": {"this_property": ["HSE06 single point with band energies (5 atoms, 288 k-points, bands at 3 k-points): 19 s on 16 vCPUs (AMD EPYC)."]}}